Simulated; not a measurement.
{"formula": "LiBO2", "space_group": "P2_1/c", "property": "relaxed structure and ground state", "method": {"name": "AM05", "program": "VASP 6.6.1", "in_general": "The crystal is relaxed with density functional theory in VASP, a plane-wave PAW code, using AM05, a GGA functional, with spin. DFT starts from a learned potential's guess (PET-MAD or PET-OMat) where that lies near the starting structure, and from the starting structure too where the guess goes far. A few collinear magnetic orders are tried wherever a moment survives, and the relaxation keeps the starting symmetry unless such an order lowers it. All this is at 0 K, for perfectly ordered crystals, without zero-point energy, spin–orbit coupling, a Hubbard U or long-range dispersion forces. VASP gives the energies, forces and stresses, and our own optimiser moves the atoms and the cell, with the stress corrected for the finite cutoff."}, "structure": {"cell": {"a": 5.682, "b": 4.371, "c": 6.667, "beta": 109.55}, "sites": [["Li", "4e", 0.06, 0.2171, 0.1445], ["B", "4e", 0.3732, 0.6806, 0.2206], ["O", "4e", 0.1388, 0.721, 0.6657], ["O", "4e", 0.4125, 0.1388, 0.7326]], "relaxed_in": "AM05", "starting_structure": "a measured one from the Crystallography Open Database", "before_relaxation": {"space_group": "P2_1/c", "cell": {"a": 5.838, "b": 4.348, "c": 6.449, "beta": 115.12}, "sites": [["Li", "4e", 0.0678, 0.2131, 0.1563], ["B", "4e", 0.3767, 0.6735, 0.228], ["O", "4e", 0.1452, 0.7259, 0.6831], ["O", "4e", 0.4154, 0.145, 0.7408]]}}, "values": {"volume_Å3_per_atom": 9.75, "density_g_per_cm3": 2.12, "band_gap_eV": 5.34, "least_direct_gap_eV": 5.34, "magnetic_order": "none"}, "measured": ["Measured at an unlisted temperature: a = 5.838 Å, b = 4.348 Å, c = 6.449 Å and β = 115.12° (Zachariasen, Acta Crystallographica 17, 749, 1964; COD 2310701). The relaxed volume is 5.3% larger. In the measured cell, the relaxed fractional coordinates put every atom within 0.11 Å of its measured place."], "notes_on_the_results": {"notes": ["Relaxed LiBO₂: space group P2_1/c, 16 atoms in the primitive cell, 9.75 Å³ per atom, 2.12 g/cm³", "Neighbours: Li has 5 O (4 at 1.96 to 2.00 and 1 at 2.49 Å). B has 3 O (1 at 1.33, 1 at 1.40 and 1 at 1.41 Å). O1 has 1 B at 1.33 Å and 4 Li (3 at 1.96 to 2.00 and 1 at 2.49 Å). O2 has 2 B at 1.40 and 1.41 Å (133° apart) and 1 Li at 1.99 Å. The shortest Li–Li distance is 2.63 Å and Li–B 2.63 Å.", "Elemental O couldn't be calculated in AM05, so there is no formation energy.", "Magnetism: no moments survive from a start with parallel spins.", "Band gap (AM05): 5.34 eV, direct, at Γ."]}, "run_times": {"this_calculation": ["VASP, AM05 single point, 2 runs (16 atoms): 21 s (36 k-points, spin-polarised, light settings) and 26 s (144 k-points) on 32 vCPUs (AMD EPYC).", "The learned potential PET-OMat, finite-difference Hessian to precondition DFT's relaxation, 2 runs (16 atoms): 8 to 9 s each on 4 vCPUs (Intel Xeon).", "VASP, AM05 relaxation, 2 runs (16 atoms, 36 k-points): 40 s (3 steps) and 2.0 min (10 steps) on 32 vCPUs (AMD EPYC).", "VASP, AM05 single point with band energies (16 atoms, 60 k-points, bands at 140 k-points): 40 s on 32 vCPUs (AMD EPYC).", "Together these used 2.2 vCPU-hours."]}}